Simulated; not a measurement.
{"formula": "CaYAl3O7", "space_group": "P2_1", "property": "phonon spectrum", "method": {"name": "harmonic phonons by finite displacements in r²SCAN", "program": "Our DFT code for the forces and phonopy 4.13 for the interpolation, with our own scripts for the force constants and sums", "known_error": "In our tests of r²SCAN, 11 of 136 crystals with a measured structure had an imaginary mode, and in 7 crystals whose lowest mode was at 20i to 73i cm⁻¹, VASP's lay within 9 cm⁻¹ of it."}, "notes": ["The force constants are from frozen waves at 8 distinct wavevectors, on a superlattice that is at least 10 Å across.", "The LO–TO splitting is from Born charges and ε∞ found by perturbation theory in our DFT code with r²SCAN.", "The optical frequencies at Γ are without the shift of the longitudinal modes.", "The zone's boundary is listed only where a wave doubles the cell.", "The dispersion's lines are in the reciprocal axes of the conventional cell, and run from Γ up to the wave that doubles the primitive cell. A point with * is interpolated, which is least sure for the lowest branches, and can make a real mode imaginary. At ζ = 0 the longitudinal modes have their shift for that direction.", "A negative frequency is an imaginary one.", "Wavevectors q are in the reciprocal axes of the conventional cell.", "The remaining notes are on the crystal's structure and ground state.", "The gap in r²SCAN is typically 20 to 30% too narrow, by our tests."], "caution": "Some of these results are doubtful; see the notes after them.", "structure": {"cell": {"a": 5.044, "b": 7.675, "c": 7.693, "beta": 90.68}, "sites": [["Ca", "2a", 0.0224, 0, 0.0817], ["Y", "2a", 0.0063, 0.6798, 0.4053], ["Al", "2a", 0.4621, 0.1967, 0.8902], ["Al", "2a", 0.4545, 0.4851, 0.6027], ["Al", "2a", 0.5007, 0.8398, 0.7414], ["O", "2a", 0.2028, 0.9839, 0.4044], ["O", "2a", 0.1964, 0.6991, 0.1276], ["O", "2a", 0.2769, 0.4216, 0.4126], ["O", "2a", 0.2976, 0.0064, 0.8197], ["O", "2a", 0.3068, 0.3491, 0.7543], ["O", "2a", 0.3019, 0.6874, 0.6325], ["O", "2a", 0.3246, 0.2351, 0.093]], "relaxed_in": "r²SCAN", "starting_structure": "a calculated one from the Materials Project"}, "values": {"has_imaginary_modes": true, "most_imaginary_frequency_cm-1": -42, "most_imaginary_at": "q = (0, 0, 1/2)", "highest_frequency_cm-1": 939, "optical_frequencies_at_gamma_cm-1": [43, 75, 84, 95, 139, 146, 149, 161, 163, 177, 185, 188, 201, 202, 212, 216, 222, 229, 239, 245, 251, 256, 269, 279, 292, 294, 296, 304, 304, 310, 315, 334, 336, 346, 373, 383, 383, 397, 400, 427, 428, 436, 480, 505, 509, 584, 607, 615, 620, 626, 644, 664, 674, 684, 715, 766, 773, 774, 781, 785, 793, 813, 819, 846, 867, 873, 886, 923, 926], "highest_longitudinal_frequency_at_gamma_cm-1": 939, "frequencies_at_zone_boundary_cm-1": {"q = (0, 0, 1/2)": [-42, 44, 76, 86, 96, 96, 128, 130, 141, 143, 157, 163, 176, 186, 188, 199, 215, 218, 222, 234, 239, 242, 243, 252, 257, 263, 268, 284, 295, 302, 305, 310, 312, 313, 326, 330, 338, 346, 393, 393, 405, 427, 432, 448, 479, 479, 504, 506, 596, 600, 608, 624, 643, 650, 663, 685, 689, 695, 767, 769, 776, 780, 787, 813, 817, 839, 845, 863, 883, 913, 930, 937], "q = (0, 1/2, 0)": [28, 28, 86, 86, 93, 93, 128, 128, 148, 148, 159, 159, 183, 183, 192, 192, 207, 207, 223, 223, 239, 239, 247, 247, 263, 263, 278, 278, 298, 298, 309, 309, 321, 321, 327, 327, 343, 343, 389, 389, 414, 414, 442, 442, 479, 479, 506, 506, 603, 603, 613, 613, 645, 645, 668, 668, 696, 696, 771, 771, 780, 780, 787, 787, 834, 834, 873, 873, 883, 883, 932, 932], "q = (1/2, 1/2, 1/2)": [36, 36, 76, 76, 113, 113, 131, 131, 151, 151, 166, 166, 175, 175, 188, 188, 200, 200, 217, 217, 231, 231, 243, 243, 249, 249, 258, 258, 267, 267, 302, 302, 309, 309, 320, 320, 361, 361, 391, 391, 423, 423, 459, 459, 462, 462, 472, 472, 583, 583, 600, 600, 667, 667, 673, 673, 694, 694, 778, 778, 816, 816, 822, 822, 840, 840, 861, 861, 883, 883, 901, 901], "q = (0, 1/2, 1/2)": [56, 56, 90, 90, 104, 104, 122, 122, 135, 135, 148, 148, 159, 159, 196, 196, 203, 203, 233, 233, 235, 235, 252, 252, 277, 277, 286, 286, 293, 293, 304, 304, 317, 317, 332, 332, 336, 336, 387, 387, 423, 423, 457, 457, 462, 462, 497, 497, 595, 595, 616, 616, 654, 654, 673, 673, 697, 697, 763, 763, 782, 782, 786, 786, 835, 835, 863, 863, 900, 900, 926, 926], "q = (1/2, 0, 1/2)": [69, 74, 82, 99, 106, 116, 124, 135, 141, 148, 152, 158, 172, 176, 180, 186, 191, 196, 219, 219, 226, 236, 237, 239, 259, 265, 267, 275, 275, 282, 287, 295, 304, 304, 324, 325, 355, 358, 382, 395, 395, 408, 453, 460, 467, 471, 485, 490, 587, 600, 603, 608, 638, 650, 673, 673, 699, 702, 771, 790, 802, 808, 817, 819, 842, 847, 855, 873, 884, 888, 900, 906], "q = (1/2, 0, 0)": [74, 77, 83, 99, 117, 119, 123, 133, 135, 143, 147, 150, 160, 161, 167, 180, 181, 202, 203, 229, 231, 237, 244, 245, 251, 260, 263, 270, 284, 294, 298, 312, 313, 328, 328, 329, 342, 358, 376, 381, 391, 403, 440, 445, 459, 480, 502, 508, 578, 607, 609, 616, 624, 644, 672, 676, 694, 707, 770, 784, 805, 807, 817, 820, 820, 842, 853, 868, 877, 905, 906, 923], "q = (1/2, 1/2, 0)": [82, 82, 92, 92, 111, 111, 128, 128, 145, 145, 156, 156, 172, 172, 180, 180, 190, 190, 218, 218, 235, 235, 241, 241, 253, 253, 269, 269, 280, 280, 285, 285, 315, 315, 330, 330, 351, 351, 385, 385, 403, 403, 456, 456, 467, 467, 489, 489, 595, 595, 610, 610, 638, 638, 676, 676, 698, 698, 776, 776, 805, 805, 823, 823, 845, 845, 871, 871, 874, 874, 906, 906]}, "dispersion_cm-1": {"(ζ, 0, 0)": {"ζ = 0": [0, 0, 0, 43, 75, 84, 95, 139, 146, 149, 161, 163, 177, 186, 188, 202, 203, 212, 220, 222, 239, 242, 251, 251, 267, 269, 279, 292, 294, 296, 304, 305, 315, 320, 336, 345, 359, 382, 383, 385, 397, 400, 427, 428, 436, 481, 505, 509, 584, 607, 615, 626, 630, 644, 664, 678, 684, 716, 766, 774, 774, 781, 790, 813, 819, 846, 867, 873, 886, 914, 923, 928], "ζ = 1/4*": [38, 53, 58, 96, 97, 106, 120, 133, 137, 146, 157, 160, 172, 174, 183, 190, 194, 201, 211, 215, 225, 230, 238, 247, 260, 266, 276, 280, 290, 300, 305, 311, 322, 324, 328, 341, 352, 369, 379, 382, 392, 401, 433, 441, 442, 483, 503, 508, 581, 607, 612, 620, 627, 644, 670, 676, 687, 712, 770, 783, 791, 793, 801, 814, 819, 844, 861, 870, 882, 912, 915, 924], "ζ = 1/2": [74, 77, 83, 99, 117, 119, 123, 133, 135, 143, 147, 150, 160, 161, 167, 180, 181, 202, 203, 229, 231, 237, 244, 245, 251, 260, 263, 270, 284, 294, 298, 312, 313, 328, 328, 329, 342, 358, 376, 381, 391, 403, 440, 445, 459, 480, 502, 508, 578, 607, 609, 616, 624, 644, 672, 676, 694, 707, 770, 784, 805, 807, 817, 820, 820, 842, 853, 868, 877, 905, 906, 923]}, "(0, ζ, 0)": {"ζ = 0": [0, 0, 0, 43, 75, 85, 95, 146, 147, 158, 161, 176, 185, 186, 195, 201, 203, 212, 216, 223, 229, 239, 245, 256, 265, 274, 279, 293, 293, 300, 305, 310, 313, 316, 334, 336, 351, 373, 383, 397, 399, 427, 428, 434, 463, 480, 509, 514, 584, 611, 615, 620, 626, 646, 666, 674, 684, 715, 771, 773, 774, 784, 785, 793, 819, 842, 867, 870, 886, 889, 926, 939], "ζ = 1/4*": [-16, 49, 51, 62, 82, 88, 118, 137, 146, 150, 163, 167, 182, 182, 196, 199, 206, 212, 214, 226, 234, 238, 240, 253, 262, 277, 278, 288, 295, 298, 306, 313, 316, 318, 326, 331, 353, 355, 387, 390, 399, 426, 434, 444, 471, 475, 509, 510, 591, 608, 615, 616, 631, 650, 669, 673, 681, 710, 770, 772, 776, 783, 785, 790, 825, 840, 869, 872, 885, 887, 928, 936], "ζ = 7/24*": [-19, 56, 59, 59, 88, 92, 122, 133, 146, 147, 163, 165, 181, 182, 196, 198, 207, 211, 213, 227, 234, 239, 242, 251, 262, 275, 276, 286, 295, 298, 309, 313, 314, 319, 326, 329, 351, 353, 387, 389, 401, 425, 434, 446, 473, 475, 509, 509, 593, 607, 615, 615, 633, 651, 669, 672, 682, 708, 770, 772, 777, 783, 786, 790, 826, 839, 870, 872, 884, 886, 928, 936], "ζ = 1/2": [28, 28, 86, 86, 93, 93, 128, 128, 148, 148, 159, 159, 183, 183, 192, 192, 207, 207, 223, 223, 239, 239, 247, 247, 263, 263, 278, 278, 298, 298, 309, 309, 321, 321, 327, 327, 343, 343, 389, 389, 414, 414, 442, 442, 479, 479, 506, 506, 603, 603, 613, 613, 645, 645, 668, 668, 696, 696, 771, 771, 780, 780, 787, 787, 834, 834, 873, 873, 883, 883, 932, 932]}, "(0, 0, ζ)": {"ζ = 0": [0, 0, 0, 47, 75, 84, 95, 139, 149, 157, 163, 177, 184, 188, 190, 202, 203, 212, 222, 223, 229, 239, 250, 251, 263, 269, 281, 292, 296, 298, 304, 310, 311, 315, 336, 340, 345, 376, 383, 393, 400, 426, 428, 436, 464, 481, 505, 514, 586, 607, 615, 620, 634, 644, 664, 674, 684, 716, 766, 773, 774, 781, 788, 813, 818, 835, 846, 868, 873, 923, 924, 939], "ζ = 1/4*": [-29, 43, 51, 67, 82, 95, 107, 134, 145, 148, 167, 167, 178, 182, 191, 202, 212, 214, 226, 229, 231, 243, 244, 248, 261, 271, 277, 282, 293, 299, 302, 309, 313, 325, 328, 335, 343, 357, 388, 393, 398, 428, 431, 448, 470, 476, 506, 510, 591, 604, 611, 622, 634, 658, 666, 669, 686, 710, 766, 772, 775, 780, 788, 813, 818, 837, 845, 865, 879, 917, 928, 938], "ζ = 1/2": [-42, 44, 76, 86, 96, 96, 128, 130, 141, 143, 157, 163, 176, 186, 188, 199, 215, 218, 222, 234, 239, 242, 243, 252, 257, 263, 268, 284, 295, 302, 305, 310, 312, 313, 326, 330, 338, 346, 393, 393, 405, 427, 432, 448, 479, 479, 504, 506, 596, 600, 608, 624, 643, 650, 663, 685, 689, 695, 767, 769, 776, 780, 787, 813, 817, 839, 845, 863, 883, 913, 930, 937]}}, "density_of_states": {"bin_width_cm-1": 50, "percent_of_modes": [1, 5, 8, 9, 10, 9, 9, 4, 4, 5, 1, 2, 5, 6, 1, 5, 6, 5, 3], "percent_imaginary": 0.3}, "mean_frequency_cm-1": null, "zero_point_energy_meV_per_atom": null, "vibrational_entropy_J_per_K_mol_atoms": null, "isochoric_heat_capacity_J_per_K_mol_atoms": null}, "ground_state": {"method": "r²SCAN", "program": "our DFT code", "energy_above_hull_meV_per_atom": 30, "magnetic_order": "none"}, "notes_on_the_results": {"notes": ["There are imaginary modes at 1 of the 8 wavevectors that were calculated. The lowest calculated mode is 42i cm⁻¹ at q = (0, 0, 1/2). It has 65% of its kinetic energy on O and 24% on Ca. O moves furthest. So the crystal would distort at 0 K, unless zero-point motion prevents it. Heat can make such a structure stable, which harmonic phonons can't show.", "The sums over the modes don't count as values, since they need every mode to be real. With every imaginary mode, which is 0.3% of all, taken as a real one of the same size, the sums over the zone give a mean frequency of 427 cm⁻¹, a zero-point energy of 79.3 meV per atom, and at 298 K an entropy of 17.5 and a heat capacity of 17.4 J/(K·mol of atoms). The lowest gap in the spectrum runs from 514 to 578 cm⁻¹.", "The remaining notes are on the crystal's structure and ground state.", "Learned potentials relaxed some other structures of this formula and put them higher, and DFT didn't calculate them, so one may still be lower."]}, "run_times": {"this_property": ["Our DFT code, r²SCAN single point (24 atoms, 48 k-points): 29 s on 4 vCPUs (AMD EPYC).", "Our DFT code, r²SCAN single point, 324 runs: from 6 s (24 atoms, 48 k-points) to 31 s (48 atoms, 24 k-points) on 16 vCPUs, summing to 83 min.", "Our DFT code, r²SCAN DFPT permittivity and Born charges with their ground state (24 atoms, 45 k-points, further k-points of its own for the field's response): 10 s on 16 vCPUs (AMD EPYC).", "phonopy, phonon spectrum and thermal properties from given force constants (24 atoms): 20 s on 4 vCPUs (Intel Xeon).", "phonopy, phonon density of states from given force constants (24 atoms): 5 s on 4 vCPUs (Intel Xeon).", "phonopy, phonon dispersion from given force constants (24 atoms): 2 s on 4 vCPUs (Intel Xeon).", "Together these used 22 vCPU-hours."]}}